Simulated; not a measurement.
{"formula": "Bi2FeO6", "space_group": "P321", "property": "magnetic moments under pressure", "method": {"name": "r²SCAN+U (U = 2.5 eV on Fe), from cells of slightly less and more volume with the shape and atoms relaxed, at 0 K", "program": "dft", "known_error": "In our tests of r²SCAN on three strongly magnetic metals, the net moment's fall with pressure was within 12% of the measured one in two of them, but three times too small in YFe₂, and in 29 crystals whose d ln m/d ln V was 1 or more, another meta-GGA found no magnetic order in half, and typically differed by a factor of two in the rest."}, "notes": ["The values leave out spin–orbit coupling.", "The remaining notes are on the crystal's structure and ground state.", "r²SCAN+U can choose the wrong magnetic order, or give one to a crystal that really has none."], "caution": "Some of these results are doubtful; see the notes after them.", "structure": {"cell": {"a": 9.051, "c": 4.916}, "sites": [["Bi", "3e", 0.3702, 0, 0], ["Bi", "3f", 0.7042, 0, 0.5], ["Fe", "1a", 0, 0, 0], ["Fe", "2d", "1/3", "2/3", 0.4981], ["O", "6g", 0.0905, 0.2102, 0.2288], ["O", "6g", 0.1237, 0.5904, 0.2757], ["O", "6g", 0.2256, 0.4521, 0.724]], "relaxed_in": "r²SCAN+U (U = 2.5 eV on Fe)", "starting_structure": "a calculated one from the Alexandria database"}, "values": {"log_moment_slope_with_log_volume": -0.04, "hydrostatic_bulk_modulus_GPa": 144}, "ground_state": {"method": "r²SCAN+U", "program": "dft", "energy_above_hull_meV_per_atom": 42, "magnetic_order": "ferromagnetic"}, "notes_on_the_results": {"notes": ["With 2% less and more volume (steps of 0.02 in ln V), and the shape and atoms relaxed, in the same magnetic order, the pressure changes by +3.00 and −2.78 GPa, which is a bulk modulus of 144 GPa. Each 1% of volume changes a by 0.33% and c by 0.33%.", "The integral of the spin density's size, which is 0.54 μB per atom, changes by +0.09% when squeezed and by −0.09% when stretched, so d ln m/d ln V is −0.04. The net moment changes by −0.007 and +0.002 μB per formula unit.", "Its elastic constants didn't settle whether the structure is mechanically stable, and these results are for it with its symmetry kept.", "The remaining notes are on the crystal's structure and ground state.", "The crystal comes out as a metal with its U, which suits insulators: a U favours moments, and an order of charges or orbitals that would open a gap can be missed."]}, "run_times": {"this_property": ["r²SCAN+U relaxation in a fixed cell, 5 runs (27 atoms, 288 k-points, spin-polarised): from 1.9 min (4 steps) to 3.1 min (6 steps) on 16 vCPUs (AMD EPYC), summing to 12 min."]}}